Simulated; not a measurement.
{"formula": "NdNi4B", "space_group": "P6/mmm", "property": "electric field gradients and quadrupole couplings", "method": {"name": "r²SCAN", "program": "our DFT code", "known_error": "In our tests on 74 crystals, 83 quadrupole couplings of various elements lay typically 10% from the measured ones, and within 25% four times in five, though small ones can be far off."}, "notes": ["The gradients are for atoms at rest. Vzz is the tensor's principal value of largest size. A coupling is the size of eQVzz/h, for the isotope's tabulated quadrupole moment Q (Stone, IAEA, INDC(NDS)-0833, 2021). A site's number counts its element's sites in the structure's order.", "In our tests on five metals of lanthanides with 4f in the core, each relaxed in both codes, our DFT code's and VASP's gradients at atoms other than the lanthanide and Pt differed by up to a quarter, and small ones and their asymmetries by more.", "Any hyperfine field from the 4f moments of Nd is left out.", "The remaining notes are on the crystal's structure and ground state.", "Nd is calculated as trivalent, with its 4f electrons held in the core, so their moment and levels are left out. Its PAW file is pslibrary's, regenerated with an added f projector that was set by agreement with VASP."], "caution": "Some of these results are doubtful; see the notes after them.", "structure": {"cell": {"a": 5.031, "c": 6.91}, "sites": [["Nd", "1a", 0, 0, 0], ["Nd", "1b", 0, 0, 0.5], ["Ni", "2c", "1/3", "2/3", 0], ["Ni", "6i", 0.5, 0, 0.2934], ["B", "2d", "1/3", "2/3", 0.5]], "relaxed_in": "r²SCAN", "starting_structure": "a measured one from the Crystallography Open Database"}, "values": {"sites": {"Nd1": {"Vzz_1e21_V_per_m2": null}, "Nd2": {"Vzz_1e21_V_per_m2": null}, "Ni1": {"Vzz_1e21_V_per_m2": -1.22, "asymmetry": 0.0, "isotope": "61Ni", "quadrupole_coupling_size_MHz": 4.79, "highest_NQR_line_MHz": 2.4}, "Ni2": {"Vzz_1e21_V_per_m2": -3.07, "asymmetry": 0.46, "isotope": "61Ni", "quadrupole_coupling_size_MHz": 12.0, "highest_NQR_line_MHz": 6.22}, "B": {"Vzz_1e21_V_per_m2": -0.46, "asymmetry": 0.0, "Vzz_axis": "along c", "isotope": "11B", "quadrupole_coupling_size_MHz": 0.45, "highest_NQR_line_MHz": 0.225}}}, "ground_state": {"method": "r²SCAN", "program": "our DFT code", "energy_above_hull_meV_per_atom": 0, "magnetic_order_without_4f_moments": "none"}, "notes_on_the_results": {"notes": ["In 10²¹ V/m², Vzz comes out as +13.4 (asymmetry 0.00) at Nd1 and +24.4 (asymmetry 0.00) at Nd2. That isn't given as a value, since the 4f electrons are frozen as a round shell, which leaves out their own gradient.", "By Löwdin's projections, B's p orbital along the axis of Vzz holds 1.01 electrons, and the two across it 0.90 each on average. These counts move charge from anions to cations, so they compare only between sites with like neighbours, and to about 0.03 electron. In our tests an imbalance of under 0.2 electron followed the gradient poorly.", "The gradient at Ni1 and Ni2 is less sure than the known error says. In our repeats of gradients over 0.3 × 10²¹ V/m² that passed our other checks, our DFT code's and VASP's sizes differed by over a quarter at 17 of 48 sites of Ni and 12 of 44 of Ir, against 4% of all others.", "At Ni1 and Ni2, a coarser mesh of k-points may change the gradient by up to a quarter, or by 0.04 × 10²¹ V/m² where it is small."]}, "run_times": {"this_property": ["Our DFT code, r²SCAN single point with electric field gradients (12 atoms, 1,521 k-points): 14 s on 16 vCPUs (AMD EPYC).", "Our DFT code, r²SCAN single point with electric field gradients (12 atoms, 700 k-points): 21 s on 4 vCPUs (AMD EPYC).", "Our DFT code, r²SCAN single point (12 atoms, 700 k-points): 31 s on 4 vCPUs (AMD EPYC).", "Together these used 7.2 vCPU-minutes."]}}